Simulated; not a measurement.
{"material": "amorphous SiO₂/largely crystalline HfO₂ with an oxide layer of 75% Ti and 25% Ta", "family": "dipole layers between amorphous silica and largely crystalline hafnia", "design": {"dopant": "Ti", "codopant": "Ta", "share": 25}, "added_cations_1e14_per_cm2": {"Ta": 1.81, "Ti": 5.44}, "method": "Learned potentials made this structure. NEP89 quenched the two films, and PET-MAD relaxed them, and then, with every mass set to 25 u, melted the middle of the stack at 5000 K, held it at 3200 K for 4.5 ps, cooled it to 1400 K in 9 ps and then to 100 K, and relaxed it. r²SCAN at 500 eV (PAW, Γ point, dipole correction) then relaxed it for up to 12 steps, towards 0.12 eV/Å. Atoms tagged 0 stayed where the potentials put them, and those tagged 2 moved as one body. The undoped stacks' and crystalline oxides' values were calculated beforehand in the DFT code, with the same PAW files. A threshold shift is the vacuum step of a blank, which is the same stack with a layer of HfO₂, less this stack's.", "check_against_measurements": "This method missed its check: for six elements, differences between mean shifts were 0.32 V off, where 0.25 was allowed and predicting no change gives 0.44. That supports a large change's direction, and not its size. The other quantities are unchecked. Measured with Ti alone, in other stacks: about +0.25 V for 1 nm of its oxide (Maeng et al., Applied Physics Letters 96, 082905, 2010).", "limits": "There is no silicon channel, gate metal or fixed charge, and the layer was put at the interface by hand. The potentials have no explicit long-range electrostatics. PET-MAD's energies favour large dipoles more than r²SCAN's do, so it probably exaggerates differences between layers. The slab's free faces can set its gap. The melt's height is fixed by an assumed volume for each oxide, which the added thickness mostly repeats.", "note": "This is one small glass. Its step scatters from glass to glass by 0.6 to 1.2 V, depending on the layer, so only the mean of many is a prediction. A state's shares are as the DFT code divides it among the atoms, and another division would give other shares.", "zero_of_the_shifts": "The blank only adds HfO₂ to HfO₂, which should shift nothing, yet its vacuum step lies 0.26 ± 0.05 V from that of the stack with no layer, for an unknown cause. So the zero of these shifts is unsure by about that much, and those from the blank were mostly more negative than the measured ones.", "threshold_shift_of_all_cells_V": {"mean": -0.002, "standard_error": 0.066, "cells": 128, "mean_from_the_stack_with_no_layer": 0.263}, "r2SCAN": {"vacuum_step_hafnia_less_silica_eV": -2.511, "slab_gap_eV": 3.059, "highest_filled_state_shares": {"O": 0.94, "Si": 0.02, "Hf": 0.0, "Ta": 0.02, "Ti": 0.02}, "lowest_empty_state_shares": {"O": 0.22, "Si": 0.0, "Hf": 0.07, "Ta": 0.06, "Ti": 0.64}, "threshold_shift_V": 1.216, "largest_force_left_eV_per_angstrom": 0.06, "dopants": {"Ta": {"effective_coordination_number": 5.13, "oxygen_bond_angstrom": 1.954, "share_of_its_oxygens_on_Si": 0.33, "share_of_its_oxygens_on_Hf": 0.58}, "Ti": {"effective_coordination_number": 4.49, "oxygen_bond_angstrom": 1.871, "share_of_its_oxygens_on_Si": 0.21, "share_of_its_oxygens_on_Hf": 0.71}}, "Si_O_Si_bridges": 43, "oxygens_on_one_Si": 10, "O_O_bonds": 0}, "structure_from_the_learned_potentials": {"cell_angstrom": [10.5, 10.5, 29.0], "elements": "O O Si O O O O Si O O O Si O O O Si O Si Si O O O O O O O Si O Si Si O O O Si O O Si O Si O Si O O O O Si O O Si O Si O O O O Si O O Si O O Si Si O O Si Si O Si Si O O O O Hf O O O O O O O O O Hf Hf O Hf Hf O O Hf O Hf O O O Hf O Hf Hf O O O O O O Hf Hf O O O Hf Hf O O Hf O Hf O O Hf O O O Hf O O O O Hf Hf O Hf O O O Hf O O O O Hf Hf Ta O O Ti O O O Ta O O O Ti O O Ti Ti O O Ti O O O O Ti O", "tags": "1000100110000110010010110010011010101111100110011111001110000100111100112212111222122212111221121121212122212211121212112222122111122211211121211111111111111111111111111", "positions_angstrom": [[6.47, 9.066, 9.833], [10.329, 9.98, 5.407], [3.38, 1.358, 6.11], [6.757, 5.049, 8.304], [0.575, 9.388, 10.013], [6.169, 8.656, 5.607], [4.841, 9.188, 7.789], [3.506, 8.798, 11.999], [5.108, 5.875, 10.24], [3.032, 5.545, 5.182], [8.821, 7.913, 5.483], [7.364, 7.682, 6.15], [7.902, 3.769, 6.335], [8.778, 7.642, 10.0], [2.928, 2.299, 10.171], [0.332, 0.782, 6.225], [10.494, 8.426, 7.515], [4.135, 2.098, 9.101], [10.331, 9.633, 8.604], [9.469, 2.91, 8.331], [9.028, 5.056, 9.769], [4.723, 3.605, 8.931], [10.028, 6.254, 11.965], [5.173, 0.874, 9.446], [10.488, 4.592, 6.627], [1.016, 7.548, 5.216], [10.031, 3.816, 9.572], [3.54, 8.05, 5.844], [9.413, 3.357, 6.77], [4.349, 5.891, 11.686], [10.051, 2.636, 13.664], [0.295, 0.471, 7.829], [10.174, 3.087, 10.985], [10.304, 8.426, 5.885], [3.411, 7.176, 11.85], [1.853, 0.997, 5.79], [0.552, 9.718, 11.616], [9.864, 2.662, 16.439], [3.184, 2.922, 11.659], [8.012, 9.929, 18.125], [0.283, 2.282, 12.25], [9.912, 2.078, 5.903], [6.963, 6.157, 5.847], [6.51, 3.732, 10.843], [0.926, 4.528, 9.102], [3.625, 4.202, 5.948], [1.872, 6.428, 7.347], [2.014, 9.385, 12.195], [7.818, 8.591, 9.117], [4.032, 9.311, 10.53], [5.853, 4.568, 9.592], [0.162, 0.747, 11.841], [3.558, 1.579, 7.717], [3.666, 2.724, 5.258], [3.497, 4.519, 11.762], [5.076, 9.741, 9.358], [7.243, 1.498, 12.736], [4.324, 0.111, 5.643], [2.386, 6.914, 5.864], [5.187, 4.408, 6.315], [7.48, 7.823, 7.75], [8.894, 6.262, 10.8], [4.714, 9.126, 6.188], [2.556, 3.998, 7.171], [7.489, 6.148, 11.571], [7.037, 5.905, 13.085], [0.364, 2.68, 15.09], [1.838, 2.668, 12.491], [6.7, 4.818, 6.692], [1.29, 4.928, 7.583], [4.47, 7.13, 17.901], [8.743, 9.883, 8.849], [6.383, 5.766, 23.754], [1.133, 8.52, 21.993], [0.993, 5.804, 16.094], [1.124, 5.793, 21.802], [6.08, 5.882, 15.938], [5.42, 5.942, 12.948], [6.325, 1.957, 20.049], [4.637, 8.522, 21.982], [4.635, 0.547, 21.796], [6.383, 0.516, 23.749], [6.605, 3.208, 16.626], [2.88, 5.768, 23.748], [9.885, 9.64, 22.291], [8.131, 1.803, 23.386], [1.171, 4.062, 15.172], [8.132, 7.052, 23.384], [1.282, 0.777, 19.68], [1.133, 4.432, 18.051], [1.211, 1.29, 15.167], [4.633, 1.805, 23.38], [4.631, 3.271, 21.991], [4.65, 0.713, 19.702], [2.968, 1.953, 20.004], [9.882, 8.205, 23.818], [4.291, 9.147, 13.395], [8.033, 0.679, 19.714], [6.38, 8.208, 23.805], [4.615, 6.049, 19.747], [4.632, 7.057, 23.375], [2.823, 4.63, 20.067], [6.38, 2.957, 23.815], [2.82, 7.16, 19.871], [1.128, 3.268, 21.99], [9.88, 5.763, 23.754], [8.139, 8.517, 21.993], [2.934, 8.565, 18.4], [9.878, 4.387, 22.284], [9.879, 2.955, 23.811], [6.32, 7.202, 19.707], [9.805, 4.705, 19.931], [8.122, 6.14, 19.619], [2.879, 4.388, 22.284], [10.404, 2.211, 19.342], [2.886, 8.207, 23.805], [6.395, 8.607, 18.082], [9.886, 0.515, 23.762], [7.655, 4.756, 15.833], [3.643, 3.73, 16.418], [2.88, 2.956, 23.81], [2.886, 9.64, 22.28], [8.138, 0.541, 21.806], [4.634, 5.792, 21.798], [9.815, 10.066, 20.038], [1.131, 1.804, 23.382], [2.887, 0.516, 23.747], [1.919, 1.497, 17.752], [8.157, 7.43, 17.964], [6.414, 9.92, 20.11], [2.953, 3.24, 18.393], [6.383, 4.389, 22.285], [8.129, 3.264, 21.991], [1.13, 7.054, 23.382], [9.909, 7.241, 19.813], [8.12, 2.328, 18.522], [8.13, 5.792, 21.802], [1.084, 5.975, 19.597], [4.726, 4.637, 18.329], [4.799, 2.118, 18.126], [1.128, 0.545, 21.802], [2.947, 9.877, 20.152], [6.389, 9.64, 22.28], [9.773, 8.736, 18.26], [9.663, 3.531, 18.163], [5.321, 3.167, 14.348], [5.804, 8.79, 16.131], [4.416, 5.616, 16.605], [2.788, 9.331, 16.29], [9.97, 8.894, 12.514], [9.52, 5.216, 16.497], [6.225, 2.881, 12.614], [7.986, 6.846, 14.034], [4.513, 2.138, 12.141], [1.209, 9.679, 18.42], [4.962, 2.507, 15.918], [6.39, 4.634, 20.168], [4.63, 0.766, 15.473], [6.398, 3.284, 18.72], [1.332, 0.051, 16.494], [7.426, 4.414, 13.71], [7.886, 4.663, 18.165], [4.438, 9.522, 15.228], [1.102, 7.138, 17.837], [10.294, 9.622, 16.473], [4.628, 9.727, 18.314], [0.395, 7.04, 14.672], [9.73, 7.35, 13.398], [2.984, 6.266, 15.843]]}, "structure_after_r2SCAN": {"cell_angstrom": [10.5, 10.5, 29.0], "elements": "O O Si O O O O Si O O O Si O O O Si O Si Si O O O O O O O Si O Si Si O O O Si O O Si O Si O Si O O O O Si O O Si O Si O O O O Si O O Si O O Si Si O O Si Si O Si Si O O O O Hf O O O O O O O O O Hf Hf O Hf Hf O O Hf O Hf O O O Hf O Hf Hf O O O O O O Hf Hf O O O Hf Hf O O Hf O Hf O O Hf O O O Hf O O O O Hf Hf O Hf O O O Hf O O O O Hf Hf Ta O O Ti O O O Ta O O O Ti O O Ti Ti O O Ti O O O O Ti O", "tags": "1000100110000110010010110010011010101111100110011111001110000100111100112212111222122212111221121121212122212211121212112222122111122211211121211111111111111111111111111", "positions_angstrom": [[6.467, 9.093, 9.831], [10.329, 9.98, 5.407], [3.38, 1.358, 6.11], [6.757, 5.049, 8.304], [0.59, 9.301, 9.983], [6.169, 8.656, 5.607], [4.841, 9.188, 7.789], [3.454, 8.744, 11.872], [5.065, 5.851, 10.21], [3.032, 5.545, 5.182], [8.821, 7.913, 5.483], [7.364, 7.682, 6.15], [7.902, 3.769, 6.335], [8.771, 7.684, 9.99], [2.888, 2.297, 10.116], [0.332, 0.782, 6.225], [10.494, 8.426, 7.515], [4.132, 2.099, 9.088], [10.331, 9.633, 8.604], [9.469, 2.91, 8.331], [9.011, 5.088, 9.711], [4.723, 3.605, 8.931], [9.965, 6.246, 11.93], [5.17, 0.881, 9.449], [10.488, 4.592, 6.627], [1.016, 7.548, 5.216], [10.02, 3.849, 9.538], [3.54, 8.05, 5.844], [9.413, 3.357, 6.77], [4.277, 5.861, 11.632], [9.986, 2.512, 13.539], [0.295, 0.471, 7.829], [10.136, 3.126, 10.951], [10.304, 8.426, 5.885], [3.304, 7.128, 11.746], [1.853, 0.997, 5.79], [0.538, 9.687, 11.561], [9.924, 2.468, 16.252], [3.153, 2.88, 11.609], [8.004, 9.824, 17.817], [0.252, 2.234, 12.129], [9.912, 2.078, 5.903], [6.963, 6.157, 5.847], [6.547, 3.72, 10.775], [0.926, 4.548, 9.105], [3.625, 4.202, 5.948], [1.872, 6.428, 7.347], [2.002, 9.388, 12.164], [7.81, 8.623, 9.099], [3.983, 9.281, 10.435], [5.848, 4.57, 9.564], [0.125, 0.723, 11.654], [3.558, 1.579, 7.717], [3.666, 2.724, 5.258], [3.453, 4.476, 11.749], [5.075, 9.751, 9.329], [7.232, 1.461, 12.712], [4.324, 0.111, 5.643], [2.386, 6.914, 5.864], [5.187, 4.408, 6.315], [7.48, 7.823, 7.75], [8.854, 6.283, 10.741], [4.714, 9.126, 6.188], [2.556, 3.998, 7.171], [7.432, 6.185, 11.486], [6.977, 5.88, 12.983], [0.384, 2.525, 14.896], [1.808, 2.584, 12.432], [6.7, 4.818, 6.692], [1.29, 4.928, 7.583], [4.426, 6.985, 17.606], [8.744, 9.908, 8.841], [6.381, 5.661, 23.446], [1.131, 8.415, 21.685], [1.046, 5.646, 15.848], [1.123, 5.687, 21.494], [6.091, 5.815, 15.754], [5.36, 5.951, 12.883], [6.317, 1.829, 19.763], [4.635, 8.417, 21.674], [4.634, 0.442, 21.489], [6.382, 0.411, 23.441], [6.614, 3.114, 16.365], [2.879, 5.662, 23.44], [9.884, 9.535, 21.983], [8.13, 1.698, 23.078], [1.198, 3.899, 14.956], [8.13, 6.947, 23.076], [1.278, 0.641, 19.372], [1.158, 4.312, 17.791], [1.244, 1.14, 14.9], [4.631, 1.7, 23.072], [4.63, 3.165, 21.683], [4.644, 0.588, 19.394], [2.965, 1.823, 19.724], [9.881, 8.1, 23.51], [4.342, 9.055, 13.209], [8.028, 0.564, 19.413], [6.379, 8.102, 23.497], [4.613, 5.927, 19.442], [4.631, 6.952, 23.067], [2.833, 4.515, 19.779], [6.379, 2.852, 23.507], [2.826, 7.049, 19.617], [1.127, 3.163, 21.682], [9.878, 5.658, 23.446], [8.137, 8.412, 21.685], [2.929, 8.425, 18.116], [9.876, 4.282, 21.976], [9.878, 2.85, 23.503], [6.32, 7.079, 19.389], [9.801, 4.603, 19.648], [8.129, 6.041, 19.319], [2.878, 4.283, 21.976], [10.45, 2.109, 19.062], [2.884, 8.101, 23.497], [6.405, 8.488, 17.778], [9.884, 0.409, 23.455], [7.668, 4.708, 15.636], [3.59, 3.588, 16.179], [2.879, 2.851, 23.503], [2.884, 9.534, 21.972], [8.137, 0.436, 21.498], [4.632, 5.687, 21.49], [9.808, 9.956, 19.73], [1.129, 1.698, 23.075], [2.886, 0.41, 23.439], [1.951, 1.326, 17.466], [8.166, 7.307, 17.647], [6.419, 9.799, 19.813], [2.94, 3.11, 18.129], [6.381, 4.283, 21.977], [8.128, 3.158, 21.683], [1.128, 6.949, 23.074], [9.922, 7.131, 19.488], [8.132, 2.242, 18.283], [8.129, 5.686, 21.494], [1.106, 5.865, 19.31], [4.726, 4.5, 18.052], [4.808, 2.0, 17.848], [1.127, 0.44, 21.494], [2.947, 9.755, 19.844], [6.388, 9.534, 21.972], [9.757, 8.634, 17.945], [9.674, 3.434, 17.894], [5.238, 3.22, 14.17], [5.849, 8.662, 15.847], [4.409, 5.46, 16.309], [2.808, 9.185, 16.014], [9.951, 8.906, 12.486], [9.575, 5.025, 16.307], [6.217, 2.83, 12.493], [7.945, 6.748, 13.988], [4.497, 2.086, 12.038], [1.194, 9.529, 18.121], [4.955, 2.412, 15.681], [6.396, 4.516, 19.872], [4.662, 0.675, 15.223], [6.395, 3.167, 18.435], [1.347, -0.114, 16.2], [7.379, 4.363, 13.536], [7.87, 4.562, 17.88], [4.466, 9.423, 15.006], [1.179, 6.991, 17.552], [10.294, 9.465, 16.159], [4.634, 9.594, 18.015], [0.367, 6.945, 14.546], [9.668, 7.348, 13.338], [3.009, 6.121, 15.509]]}, "run_times": ["melt and quench of 2 cells with the learned potential PET-MAD, 64 runs (169 atoms): 2,321 to 8,262 s each on 4 vCPUs (AMD EPYC, Intel Xeon).", "r²SCAN relaxation, 128 runs (169 atoms): 108 to 1,834 s each on 16 vCPUs (AMD EPYC, Intel Xeon).", "HSE06 single point, 4 runs (169 atoms): 456 to 996 s each on 16 vCPUs (AMD EPYC, Intel Xeon)."]}